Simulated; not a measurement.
{"material": "amorphous Si₃₈Ge₂₃Se₃₉", "family": "infrared chalcogenide glasses", "design": {"base": "Ge", "second": "Se", "second_percent": 39, "third": "Si", "third_percent": 38, "fourth": null, "fourth_percent": 0}, "nominal_atomic_percent": {"Ge": 23.0, "Se": 39.0, "Si": 38.0}, "method": "One cell of this glass, which learned potentials quenched from the melt and DFT then relaxed. One cell's values scatter about the glass's. The melts were cooled under a load, which was chosen to bring six trial glasses near their measured densities. So fast a quench leaves more disorder than a real glass has, and the composition may really crystallise or unmix. VASP then calculated the cells in r²SCAN+rVV10 at one k-point, without spin. A cell counts as relaxed if no force is over 0.15 eV/Å. A learned potential proposes how the ions follow a strain or a field, and directions in which it slides are pinned. That can leave one cell's modulus a fifth too high. The moduli are Voigt's averages, an upper bound. Neighbours are counted within 0.4 Å of the sum of their covalent radii but not across four-membered rings, and their means are over the atoms. The mean bond length averages each kind of bond's median. The formation energy is from the elements' crystals and molecules, whose runs had their own cutoff and k-meshes, with no correction. The electrons' responses are plain r²SCAN's. The spectrum is of independent electrons on a finer mesh, with the empty bands raised by HSE06's shift. Tauc's line is fitted where α is 100,000 to 400,000 per cm. The index is at 1550 nm, from that spectrum alone. The index leaves out the defects' absorption, below the Tauc gap or under 0.25 eV in r²SCAN. A nearly gapless cell's index can be a fifth from the others'.", "check_against_measurements": {"summary": "Against measurements on chalcogenide films and glasses, this method's mean error, and its root-mean-square error in a change, were: density 3% low and 4% (32 cases, and 1 with no value); Young's modulus 14% low and 20% (32 cases); index 7% high and 11% (18 cases); dielectric constant κ 4% high and 24% (8 cases, and 2 with no value); Tauc gap 22% low and 29% (27 cases). Over amorphous materials of all sorts, they were 1% high and 2% for 50 bond lengths, and 1% high and 13% for 53 coordination numbers. Between like materials the Tauc gap did no better than predicting no change. There were too few cases to judge dielectric constant κ. No formation energy or thermal conductivity was compared.", "properties": {"density": {"bar": "met", "least_change_taken_as_resolved": "10%"}, "Young's modulus": {"bar": "missed, with an error in a change of 20%, against a bar of 13% and 44% for predicting no change", "least_change_taken_as_resolved": "22%"}, "refractive index": {"bar": "missed, with an error in a change of 11%, against a bar of 3.5% and 22% for predicting no change", "least_change_taken_as_resolved": "13%"}, "mean bond length": {"bar": "missed, with an error in a change of 2.7% among films, against a bar of 2% and 22% for predicting no change", "least_change_taken_as_resolved": "4%"}, "mean coordination number": {"bar": "missed, with an error in a change of 13% (15% among films), against a bar of 10% and 69% for predicting no change", "least_change_taken_as_resolved": "17%"}}, "failed": {"Tauc gap, between like materials": "an error in a change of 29%, against a bar of 9% and 24% for predicting no change"}}, "atoms_in_the_cell": {"Ge": 23, "Se": 39, "Si": 38}, "density_g_per_cm3": 3.876, "youngs_modulus_gpa": 48.788, "mean_coordination": 3.2, "mean_bond_length_angstrom": 2.385, "formation_energy_ev_per_atom": -0.098, "bulk_modulus_gpa": 31.672, "shear_modulus_gpa": 19.621, "failures": [], "structure_from_the_learned_potential": {"cubic_cell_side_angstrom": 13.691, "positions_angstrom": {"Ge": [[12.252, 0.784, 13.558], [2.46, 4.606, 7.395], [5.305, 4.164, 3.756], [8.441, 10.463, 1.535], [12.471, 6.14, 2.716], [2.586, 11.585, 5.975], [0.265, 7.809, 9.028], [9.328, 9.435, 8.576], [7.466, 8.576, 7.004], [10.806, 10.282, 11.906], [5.071, 9.021, 7.848], [7.91, 6.608, 3.271], [13.274, 4.931, 12.439], [1.118, 7.947, 6.657], [4.26, 7.398, 9.563], [9.986, 5.864, 8.579], [0.747, 5.321, 9.006], [0.025, 11.554, 6.288], [6.542, 4.365, 7.502], [4.174, 4.294, 10.475], [4.028, 8.23, 3.942], [11.353, 7.872, 8.988], [7.215, 12.338, 2.485]], "Se": [[3.296, 8.929, 0.582], [8.225, 9.259, 3.765], [1.686, 0.071, 11.255], [4.901, 1.858, 10.268], [10.462, 2.225, 4.593], [6.944, 9.274, 0.143], [2.054, 9.914, 10.976], [10.785, 0.145, 10.157], [4.401, 12.051, 13.049], [5.684, 6.436, 4.691], [0.184, 9.949, 3.312], [11.021, 4.004, 7.486], [9.642, 6.711, 12.345], [2.59, 1.349, 5.392], [11.271, 8.257, 5.597], [6.194, 12.659, 5.786], [0.061, 1.633, 8.203], [13.496, 4.105, 5.105], [8.689, 10.296, 10.778], [7.769, 0.904, 8.29], [0.684, 11.472, 0.387], [6.37, 7.085, 10.84], [5.956, 5.514, 0.408], [5.115, 11.24, 2.908], [5.128, 1.783, 1.172], [12.151, 13.117, 5.347], [2.183, 6.404, 3.574], [13.424, 7.289, 12.125], [10.369, 5.028, 1.913], [11.459, 7.887, 1.247], [13.353, 11.42, 8.964], [5.234, 11.167, 8.97], [9.11, 5.628, 5.134], [2.384, 4.24, 0.783], [7.596, 0.037, 12.52], [0.489, 1.195, 2.817], [10.725, 13.21, 1.26], [1.695, 4.27, 11.017], [9.798, 11.668, 7.719]], "Si": [[2.176, 2.238, 7.465], [11.323, 7.958, 11.407], [13.291, 9.324, 5.478], [3.373, 12.269, 8.235], [6.453, 3.637, 1.66], [12.796, 2.432, 1.491], [1.416, 2.82, 4.097], [6.056, 5.076, 11.847], [8.087, 6.207, 7.13], [10.86, 1.685, 11.889], [6.48, 2.872, 5.54], [9.733, 5.02, 10.795], [7.05, 0.496, 0.995], [2.934, 4.273, 3.003], [10.624, 2.839, 2.397], [8.113, 13.166, 4.577], [3.984, 0.92, 8.276], [10.369, 9.899, 4.302], [1.359, 5.773, 5.653], [2.575, 10.697, 13.032], [13.64, 12.89, 12.447], [10.684, 10.976, 0.644], [8.696, 2.055, 12.797], [8.44, 2.298, 1.611], [1.747, 11.913, 9.888], [11.702, 3.717, 11.035], [7.867, 3.659, 11.275], [8.224, 1.824, 4.193], [5.056, 10.375, 0.805], [6.955, 2.754, 9.296], [10.119, 11.95, 5.479], [3.206, 9.137, 6.202], [12.757, 3.609, 8.914], [4.49, 5.337, 8.311], [0.057, 4.556, 1.057], [5.928, 0.966, 6.847], [12.084, 12.075, 10.864], [11.754, 9.781, 2.377]]}}, "structure_relaxed_by_dft": {"cubic_cell_side_angstrom": 13.559, "positions_angstrom": {"Ge": [[12.107, 0.804, 13.419], [2.465, 4.537, 7.228], [5.26, 4.114, 3.715], [8.341, 10.348, 1.53], [12.371, 6.058, 2.698], [2.64, 11.539, 5.822], [0.4, 7.799, 8.994], [9.297, 9.344, 8.546], [7.375, 8.51, 7.057], [10.719, 10.201, 11.832], [4.992, 8.946, 7.743], [7.849, 6.602, 3.157], [13.174, 4.915, 12.33], [1.159, 7.857, 6.613], [4.081, 7.366, 9.447], [9.886, 5.842, 8.487], [0.736, 5.303, 8.828], [0.067, 11.481, 6.173], [6.471, 4.326, 7.435], [4.075, 4.211, 10.398], [4.029, 8.199, 3.829], [11.328, 7.818, 8.906], [7.125, 12.22, 2.465]], "Se": [[3.212, 8.797, 0.563], [8.137, 9.195, 3.79], [1.706, 0.129, 11.148], [4.887, 1.804, 10.206], [10.34, 2.227, 4.598], [6.889, 9.058, 0.185], [1.956, 9.851, 10.915], [10.663, 0.173, 10.026], [4.442, 11.897, 12.918], [5.65, 6.397, 4.628], [0.264, 9.791, 3.275], [10.825, 3.902, 7.43], [9.505, 6.706, 12.261], [2.61, 1.285, 5.31], [11.201, 8.128, 5.545], [6.189, 12.407, 5.823], [0.042, 1.585, 8.125], [13.337, 4.063, 4.985], [8.591, 10.227, 10.711], [7.726, 0.842, 8.256], [0.756, 11.52, 0.496], [6.186, 7.113, 10.792], [5.834, 5.459, 0.445], [5.047, 11.078, 2.912], [4.96, 1.709, 1.144], [12.031, 13.025, 5.277], [2.154, 6.392, 3.442], [13.336, 7.255, 12.166], [10.322, 4.924, 1.735], [11.349, 7.86, 1.28], [13.168, 11.343, 8.856], [5.176, 11.044, 8.933], [9.018, 5.547, 5.025], [2.402, 4.116, 0.719], [7.461, 0.004, 12.327], [0.543, 1.114, 2.754], [10.517, 13.105, 1.207], [1.642, 4.049, 10.838], [9.71, 11.578, 7.674]], "Si": [[2.153, 2.194, 7.368], [11.248, 7.88, 11.315], [13.196, 9.24, 5.452], [3.322, 12.143, 8.136], [6.348, 3.541, 1.616], [12.666, 2.373, 1.511], [1.423, 2.766, 4.032], [5.941, 5.072, 11.748], [8.014, 6.155, 7.013], [10.757, 1.71, 11.744], [6.355, 2.827, 5.509], [9.611, 5.04, 10.709], [6.906, 0.476, 0.943], [2.917, 4.238, 2.944], [10.505, 2.786, 2.394], [8.044, 13.016, 4.565], [3.95, 0.892, 8.195], [10.298, 9.8, 4.291], [1.345, 5.737, 5.514], [2.555, 10.631, 12.941], [13.549, 12.82, 12.353], [10.573, 10.879, 0.667], [8.599, 2.002, 12.642], [8.325, 2.241, 1.569], [1.688, 11.83, 9.778], [11.6, 3.735, 10.922], [7.777, 3.663, 11.194], [8.118, 1.801, 4.192], [5.012, 10.194, 0.805], [6.935, 2.724, 9.222], [10.04, 11.832, 5.44], [3.209, 9.087, 6.084], [12.626, 3.587, 8.79], [4.427, 5.278, 8.254], [0.093, 4.473, 1.065], [5.887, 0.908, 6.803], [11.987, 12.0, 10.785], [11.687, 9.742, 2.389]]}}, "run_times": ["melt and quench on a learned NEP in LAMMPS, and an anneal on PET-MAD-S 1.6, 6 runs (100 atoms): 994 to 1,846 s each on 4 vCPUs (AMD EPYC).", "r²SCAN+rVV10 relaxation in VASP, 6 runs (100 atoms): 340 to 1,482 s each on 16 vCPUs (AMD EPYC).", "r²SCAN response to a field in VASP, 4 runs (100 atoms): 1,239 to 5,072 s each on 16 vCPUs (AMD EPYC, Intel Xeon).", "r²SCAN+rVV10 force constants in VASP, 4 runs (100 atoms): 343 to 655 s each on 16 vCPUs (AMD EPYC, Intel Xeon).", "r²SCAN+rVV10 elastic constants in VASP, 6 runs (100 atoms): 567 to 1,077 s each on 16 vCPUs (AMD EPYC, Intel Xeon).", "HSE06 levels in VASP, 4 runs (100 atoms): 127 to 151 s each on 16 vCPUs (AMD EPYC).", "r²SCAN optical spectrum in VASP, 4 runs (100 atoms): 357 to 594 s each on 16 vCPUs (AMD EPYC, Intel Xeon)."]}